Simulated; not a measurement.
{"material": "P4/nmm LaOBr(001) on P4₂/mnm IrO₂(110)", "what": "A dielectric film's permittivity, and the inverse capacitance of its ideal interface, calculated in r²SCAN+rVV10", "check_against_measurements": "The interface capacitance from this method failed its check against measurements, so it is only an ideal, abrupt interface's and shouldn't be taken for a real device's. On six measured capacitors it did worse than guessing, being about 60 m²/F too low for two of amorphous Al₂O₃, for which sapphire stood in, and from 7 too low to 9 too high for the others. The permittivities were far better than guessing, but also missed the bars that were set beforehand: the static one through a few crystals with soft modes, and the electronic one narrowly.", "cell": {"method": "Both lattices are from r²SCAN+rVV10 in VASP, and the electrode is strained to fit the film. This is the pair's smallest fit, whose faces needn't be those that would grow. The learned potential PET-MAD, with D3's dispersion, relaxed 32 placings and chose the endings and how the two lie. r²SCAN+rVV10 in our DFT code then relaxed the stack to 0.01 eV/Å, within any symmetry that it nearly had, and with the electrode's last 3 Å held where that potential left it. The DFT runs have no spin. It wasn't searched for unstable modes, and nothing tests whether the two would react.", "film": {"bulk_lattice_lengths_A": [4.143, 4.143, 7.401], "atoms": 150, "thickness_between_outer_atoms_A": 35.5, "plane_at_the_interface_before_relaxing": "5 Br"}, "electrode": {"bulk_lattice_lengths_A": [4.47, 4.47, 3.159], "atoms": 96, "thickness_between_outer_atoms_A": 11.6, "plane_at_the_interface_before_relaxing": "4 O", "strain_in_the_plane": "+3.7% and +3.6%"}, "shortest_distance_across": "2.58 Å, from the electrode's Ir to the film's Br"}, "definitions": "The permittivity is along the film's normal. For a film of thickness t, 1/C per area is t/(ε ε₀) plus this one interface's inverse capacitance, and a capacitor's other interface adds its own. t counts from where the film would begin if all its atoms had the density of its middle, and each Å by which that plane is moved into the film adds 11.29/ε m²/F. A negative value only means that the film acts thinner than t. The added oxide thickness is the same quantity in Å of SiO₂. The electrode's imperfect screening is included. A small part of that, the Fermi level's rise within its bands, was worked out from its levels outside the program. Here t counts from 0.71 Å above the electrode's highest atom. Our DFT code's own output counts t from the input's dielectric_boundary, midway between the two sides, and lacks that small part, so it prints another value.", "with_relaxed_ions": {"method": "r²SCAN+rVV10, on 3×3 k-points with 0.15 eV of Gaussian smearing. A charged sheet over the film draws in 3×10¹² electrons per cm², and the values come from a straight line through the potential's change in the film. The ions relax in its field, at 0 K, with the film free along its normal and in shear but clamped in its plane. Constant forces cancel those that the first relaxation left.", "program": "Our DFT code (PAW, 500 eV)", "known_error": "The permittivity was a median of 4% from measurements at room temperature, on 39 crystals, but four of the five measured above 30 came out 18 to 110% too high. The inverse capacitance failed its check, and in trials on about 40 stacks a thicker film, a tighter relaxation or an electrode's finer k-mesh moved it by up to 0.8 m²/F, but for one that then fell into another structure. Along one direction, this crystal's permittivity was 37% too high in a stack and 23% in the bulk.", "errors_from_the_lines_bend_and_any_leak_alone": {"permittivity": 0.05, "inverse_capacitance_m2_per_F": 0.09}, "static_permittivity": 11.1, "inverse_interface_capacitance_m2_per_F": 1.4, "added_oxide_thickness_A": 0.5}, "with_frozen_ions": {"method": "r²SCAN+rVV10, on 3×3 k-points with 0.15 eV of Gaussian smearing. A charged sheet over the film draws in 3×10¹² electrons per cm², and the values come from a straight line through the potential's change in the film. The ions are frozen.", "program": "Our DFT code (PAW, 500 eV)", "known_error": "The permittivity was 5% too high on average, against 36 measured crystals. This inverse capacitance wasn't compared with measurements. A k-mesh twice as fine moved it by up to 0.3 m²/F on ten electrodes. VASP repeated it within 0.5 on five of the six stacks that had a value in both codes.", "errors_from_the_lines_bend_and_any_leak_alone": {"permittivity": 0.002, "inverse_capacitance_m2_per_F": 0.02}, "electronic_permittivity": 4.27, "inverse_interface_capacitance_m2_per_F": 3.8, "added_oxide_thickness_A": 1.3}, "bulk_crystal": {"method": "The dielectric response of the film's bulk crystal in r²SCAN+rVV10, along the film's normal, at 0 K and in a fixed cell", "program": "our DFT code", "known_error": "Against measurements, the electronic value was 5% too high on average (41 crystals). The static one was a median of 5% off (43), but up to 60% too high where a mode is soft, and over three times too high in rutile.", "pressure_at_this_lattice_GPa": 0.1, "static_permittivity": 11.1, "electronic_permittivity": 4.27}, "structure": {"about": "As relaxed above. The first 150 atoms are the film's.", "cell_in_the_plane_A": [[4.143, 8.287], [-8.287, 4.143]], "symbols": "Br La O O La Br Br La O O La Br Br La O O La Br Br La O O La Br Br La O O La Br Br La O O La Br Br La O O La Br Br La O O La Br Br La O O La Br Br La O O La Br Br La O O La Br Br La O O La Br Br La O O La Br Br La O O La Br Br La O O La Br Br La O O La Br Br La O O La Br Br La O O La Br Br La O O La Br Br La O O La Br Br La O O La Br Br La O O La Br Br La O O La Br Br La O O La Br Br La O O La Br O Ir Ir O O O O Ir Ir O O O O Ir Ir O O O O Ir Ir O O O O Ir Ir O O O O Ir Ir O O O O Ir Ir O O O O Ir Ir O O O O Ir Ir O O O O Ir Ir O O O O Ir Ir O O O O Ir Ir O O O O Ir Ir O O O O Ir Ir O O O O Ir Ir O O O O Ir Ir O O O", "positions_A": "-2.08 4.13 54.46; -4.15 6.20 52.87; -4.15 4.13 51.68; -2.08 6.20 51.68; -2.08 4.13 50.49; -4.15 6.20 48.99; -2.08 4.13 46.95; -4.15 6.20 45.46; -4.15 4.13 44.26; -2.08 6.20 44.26; -2.08 4.13 43.07; -4.15 6.20 41.58; -2.08 4.13 39.54; -4.15 6.20 38.05; -4.15 4.13 36.86; -2.08 6.20 36.86; -2.08 4.13 35.66; -4.15 6.20 34.17; -2.08 4.13 32.14; -4.15 6.20 30.65; -4.15 4.13 29.45; -2.08 6.20 29.45; -2.08 4.13 28.26; -4.15 6.20 26.77; -2.08 4.13 24.73; -4.20 6.23 23.19; -4.18 4.20 22.01; -2.13 6.20 22.14; -2.08 4.13 20.93; -3.61 6.62 18.99; -2.08 8.27 54.46; -4.15 10.35 52.87; -4.15 8.27 51.68; -2.08 10.35 51.68; -2.08 8.27 50.49; -4.15 10.35 48.99; -2.08 8.27 46.95; -4.15 10.35 45.46; -4.15 8.27 44.26; -2.08 10.35 44.26; -2.08 8.27 43.07; -4.15 10.35 41.58; -2.08 8.27 39.54; -4.15 10.35 38.05; -4.15 8.27 36.86; -2.08 10.35 36.86; -2.08 8.27 35.66; -4.15 10.35 34.17; -2.08 8.27 32.14; -4.15 10.35 30.65; -4.15 8.27 29.46; -2.08 10.34 29.45; -2.08 8.27 28.25; -4.15 10.35 26.77; -2.12 8.29 24.73; -4.15 10.35 23.24; -4.18 8.29 21.95; -2.11 10.40 22.05; -2.02 8.31 20.93; -4.15 10.35 19.08; -6.22 4.13 54.46; -0.01 2.06 52.87; -8.29 4.13 51.68; -6.22 6.20 51.68; -6.22 4.13 50.49; -0.01 2.06 48.99; -6.22 4.13 46.95; -0.01 2.06 45.46; -0.01 -0.01 44.26; -6.22 6.20 44.26; -6.22 4.13 43.07; -0.01 2.06 41.58; -6.22 4.13 39.54; -0.01 2.06 38.05; -0.01 -0.01 36.86; -6.22 6.20 36.86; -6.22 4.13 35.66; -0.01 2.06 34.17; -6.22 4.13 32.14; -0.01 2.06 30.65; -0.01 -0.01 29.46; -6.22 6.20 29.46; -6.22 4.13 28.26; 0.00 2.06 26.77; -6.22 4.16 24.71; 0.04 2.03 23.19; -4.12 12.40 21.95; -6.22 6.20 21.78; -6.22 4.09 20.70; -0.54 1.64 18.99; 2.06 4.13 54.46; -0.01 6.20 52.87; -0.01 4.13 51.68; 2.06 6.20 51.68; 2.06 4.13 50.49; -0.01 6.20 48.99; 2.06 4.13 46.95; -0.01 6.20 45.46; -0.01 4.13 44.26; 2.06 6.20 44.26; 2.06 4.13 43.07; -0.01 6.20 41.58; 2.06 4.13 39.54; -0.01 6.20 38.05; -0.01 4.13 36.86; 2.06 6.20 36.86; 2.06 4.13 35.66; -0.01 6.20 34.17; 2.06 4.13 32.14; -0.01 6.20 30.65; -0.01 4.13 29.45; 2.06 6.20 29.45; 2.07 4.13 28.26; 0.00 6.20 26.75; 2.07 4.10 24.71; 0.00 6.16 23.26; 0.02 4.06 22.01; 2.10 6.15 22.05; 2.06 4.17 20.70; -0.12 6.23 19.74; 2.06 8.27 54.46; -4.15 2.06 52.87; -0.01 8.27 51.68; -2.08 2.06 51.68; 2.06 8.27 50.49; -4.15 2.06 48.99; 2.06 8.27 46.95; -4.15 2.06 45.46; -0.01 8.27 44.26; -2.08 2.06 44.26; 2.06 8.27 43.07; -4.15 2.06 41.58; 2.06 8.27 39.54; -4.15 2.06 38.05; -0.01 8.27 36.86; -2.08 2.06 36.86; 2.06 8.27 35.66; -4.15 2.06 34.17; 2.06 8.27 32.14; -4.15 2.06 30.65; -0.01 8.27 29.45; -2.08 2.06 29.45; 2.07 8.27 28.25; -4.15 2.06 26.75; 2.11 8.26 24.73; -4.15 2.10 23.26; -0.01 8.27 22.23; -2.03 2.06 22.14; 2.00 8.24 20.93; -4.03 2.03 19.74; -4.15 10.35 6.00; -5.19 3.09 7.20; -3.63 8.79 7.10; -1.70 9.44 7.07; -3.49 1.93 7.07; -4.15 10.35 8.33; -5.18 3.09 9.09; -4.15 10.35 10.25; -0.52 9.83 10.27; -2.74 2.18 10.25; -2.46 9.18 10.25; -5.18 3.10 11.44; -4.15 10.35 12.20; -5.19 3.10 13.38; -3.63 8.80 13.38; -1.70 9.44 13.38; -3.49 1.93 13.38; -4.15 10.35 14.56; -5.21 3.08 15.30; -4.15 10.35 16.50; -0.55 9.82 16.50; -2.75 2.21 16.51; -2.46 9.16 16.54; -5.31 3.14 17.63; -3.11 7.24 6.00; -0.01 8.27 7.20; -2.60 5.68 7.10; -0.66 6.33 7.07; 1.69 7.11 7.07; -3.11 7.24 8.33; -0.01 8.27 9.10; -3.11 7.24 10.25; 0.51 6.72 10.27; 2.44 7.36 10.25; -1.42 6.08 10.25; -0.01 8.27 11.45; -3.11 7.25 12.19; -0.01 8.27 13.39; -2.60 5.70 13.36; -0.66 6.33 13.38; 1.69 7.11 13.38; -3.07 7.26 14.55; -0.01 8.27 15.32; -3.13 7.19 16.49; 0.53 6.73 16.50; 2.44 7.39 16.54; -1.40 6.05 16.51; -0.01 8.27 17.64; -2.08 4.13 6.00; 1.03 5.17 7.20; -1.56 2.58 7.10; 0.37 3.22 7.07; -5.57 8.15 7.07; -2.08 4.13 8.33; 1.03 5.17 9.09; -2.08 4.13 10.25; 1.55 3.61 10.26; -4.81 8.40 10.25; -0.38 2.97 10.25; 1.03 5.17 11.44; -2.08 4.13 12.18; 1.03 5.16 13.38; -1.56 2.56 13.36; 0.37 3.21 13.36; -5.56 8.15 13.37; -2.08 4.13 14.50; 1.05 5.18 15.30; -2.08 4.13 16.39; 1.57 3.61 16.45; -4.81 8.38 16.48; -0.36 3.02 16.41; 1.15 5.12 17.63; -1.04 1.02 6.00; -6.22 6.20 7.20; 3.62 7.76 7.10; -6.88 4.26 7.07; -4.53 5.04 7.07; -1.04 1.02 8.33; -6.22 6.20 9.09; -1.04 1.02 10.25; -5.70 4.65 10.26; -3.77 5.29 10.25; -7.63 4.00 10.25; -6.22 6.20 11.43; -1.04 1.01 12.19; -6.22 6.20 13.36; 3.61 7.75 13.38; -6.89 4.26 13.37; -4.53 5.05 13.36; -1.09 1.00 14.55; -6.22 6.20 15.27; -1.02 1.07 16.49; -5.73 4.65 16.45; -3.79 5.24 16.41; -7.63 4.03 16.48; -6.22 6.20 17.61"}, "run_times": ["structure search with the learned potential PET-MAD and D3 (246 atoms): 595 s on 16 vCPUs (AMD EPYC).", "r²SCAN+rVV10 relaxation of the stack in our DFT code (246 atoms): 677 s on 32 vCPUs (AMD EPYC).", "r²SCAN+rVV10 gating of the stack with frozen ions in our DFT code (246 atoms): 1,138 s on 32 vCPUs (AMD EPYC).", "r²SCAN+rVV10 gating of the stack with relaxed ions in our DFT code (246 atoms): 2,194 s on 60 vCPUs (AMD EPYC).", "r²SCAN+rVV10 dielectric response of the bulk crystal in our DFT code (6 atoms): 66 s on 16 vCPUs (Intel Xeon)."]}